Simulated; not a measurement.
{"property": "XPS core-level shifts at a defect", "host": "bulk 2H-WS₂", "formula": "WS2", "space_group": "P6_3/mmc", "defect": "C on a site of S next to a vacancy of W", "symbol": "C_S–v_W(-2)", "charge": -2, "series": ["Core-level shifts of C in bulk 2H-WS₂", "Core-level shifts of the host's atoms around a guest on a site of S next to a vacancy of W in bulk 2H-WS₂"], "method": "Every value is calculated by DFT, and not measured, in the plane-wave PAW program VASP 6.6.1. The cell has 120 sites, on the measured lattice (Schutte et al., Journal of Solid State Chemistry, 1987, doi:10.1016/0022-4596(87)90057-0), with one mean-value k-point, a cutoff of 410 eV and the PAW files C, S_GW and W_sv. The start is the lowest state of this charge in an earlier search of many sites, shapes and spins, in r²SCAN and HSE06. Its relaxation is in the meta-GGA r²SCAN, as a closed shell. That state's bonds, charges and core levels are used to choose at most three atoms, within 5.5 Å of the defect. On that structure, r²SCAN, the screened hybrid HSE06 and the GGA PBEsol give each one's binding energy as the difference of two total energies (ΔSCF), without and with a whole core hole. Its electron leaves the cell, the valence electrons relax, and the atoms and the other core electrons are held. The hole has no spin, and there is no spin–orbit coupling. Such an energy holds a constant of the PAW file, so only its shift is given, from a reference in the same supercell. Our own code aligns each cell with the perfect one by its far atoms' core levels, and takes out the potential of a charged defect's images, as Kumagai and Oba's point charges (Phys. Rev. B 89, 195205) in the crystal's calculated static permittivity. Bader charges are from critic2, with the smooth valence density summed in the whole density's basins, so they can differ from all-electron ones. The warm-ups start from neutral atoms' density, which in a charged cell draws a harmless warning from VASP's mixer (BRMIX).", "definitions": "A positive shift is to a higher binding energy. It's that between two peaks of one sample, with one Fermi level, in the limit of few defects. A defect that moves the Fermi level also moves all the peaks together, which isn't counted. A charged defect's own potential is counted, with no screening by free carriers or by a nearby defect of the other sign. The initial-state part is from the Kohn–Sham core level in the ground state, and the screening part is the rest, which is negative where the electrons screen the hole better than at the reference. The final state is the one that an SCF with a closed shell reached, and there are no satellites, widths or intensities. Few atoms lie beside a dilute defect, so a shift doesn't show that its peak could be seen. A small v is a vacancy.", "lab_check": "This method missed its lab check, whose mark was a mean miss of 25%. On 36 shifts of a host's atom with one or two known bonds changed, r²SCAN's mean miss was 0.63 eV, or 56% of the measured shifts' mean size (59% in HSE06 and 52% in PBEsol). Of the 34 that were measured at 0.3 eV or more, it gave 33 the right sign and 1 almost no shift, but it gave the smaller shift of Si–H in silicon the wrong sign. All are lines of O, C, Si, Ge or As, so no metal's line was checked, and none was measured at a lone defect in a bulk crystal. They are of the same bond at a surface, at an interface or in a film, where its strain, screening and charge differ. Our shift was too large in 13 of the 14 where our defect was charged (mostly O–H), and too small in 15 of the 22 where it was neutral. On 6 shifts between two forms of a guest, mostly in heavily doped or implanted samples, r²SCAN's mean miss was 2.55 eV (89%), with every sign right. Most of that miss is from two shifts in SiO₂ between forms of opposite charge, which it made about 2.5 times too large.", "known_error": "In our tests in r²SCAN, a cell about twice as large moved 35 shifts at 16 charged defects by a mean 0.02 eV (1.5% of their mean size) and at most 0.08, and 12 shifts at 6 neutral ones by a mean 0.04 eV (6%) and at most 0.15, at a deep defect in silicon. A cutoff of 600 eV with harder PAW files for the light elements moved 20 shifts by a mean 0.01 eV (0.7%). Like atoms' core levels in the perfect cells differ by up to 0.04 eV, and mostly by under 0.01, so a shift of under 0.1 eV means little. Searching 61 defects again, with three times the random moves, found a lower state at 7 of their 183 stable charges (4%).", "notes": ["In our tests on a few gas molecules, the frozen core of this PAW file for S made S 2p shifts about 6% larger than all-electron ΔSCF's in PySCF."], "lines": [{"line": "C 1s", "atom": "C1", "which": "the defect's own C", "neighbours_in_r²SCAN": "2 S at 1.79 Å and 2 W at 2.13 to 2.25 Å", "Bader_charge_in_r²SCAN_e": -0.66, "against": "the line of C_S(-2) in the same crystal", "shift_eV": {"r²SCAN": 2.44, "HSE06": 2.51, "PBEsol": 2.3}, "agreement_between_methods": "The three methods agree on the sign. They span 0.21 eV, or 9% of their mean size.", "parts_in_r²SCAN_eV": {"initial_state": 2.08, "screening": 0.36}, "alignment_and_images_included_in_r²SCAN_eV": -0.14, "reference_sites_in_r²SCAN": [{"neighbours": "3 W at 2.03 Å", "Bader_charge_e": -1.1}]}, {"line": "W 4f", "atom": "W5", "which": "the W whose bonds the defect changes most, or one of several such, which is on or near a site of its own, 2.2 Å from the nearest part of the defect", "neighbours_in_r²SCAN": "1 C at 2.25 Å and 5 S at 2.37 to 2.49 Å", "Bader_charge_in_r²SCAN_e": 1.44, "against": "the line of W in the perfect crystal", "shift_eV": {"r²SCAN": -0.91, "HSE06": -0.89, "PBEsol": -0.92}, "agreement_between_methods": "The three methods agree on the sign. They span 0.03 eV, or 3% of their mean size.", "parts_in_r²SCAN_eV": {"initial_state": -0.8, "screening": -0.11}, "alignment_and_images_included_in_r²SCAN_eV": -0.75, "reference_sites_in_r²SCAN": [{"neighbours": "6 S at 2.40 Å", "Bader_charge_e": 1.38}]}, {"line": "S 2p", "atom": "S2", "which": "the S whose bonds the defect changes most, or one of several such, which is on or near a site of its own, 1.8 Å from the nearest part of the defect", "neighbours_in_r²SCAN": "1 C at 1.79 Å and 2 W at 2.42 to 2.43 Å", "Bader_charge_in_r²SCAN_e": -0.26, "against": "the line of S in the perfect crystal", "shift_eV": {"r²SCAN": -0.17, "HSE06": -0.19, "PBEsol": -0.17}, "agreement_between_methods": "The three methods agree on the sign. They span 0.02 eV, or 11% of their mean size.", "parts_in_r²SCAN_eV": {"initial_state": -0.25, "screening": 0.08}, "alignment_and_images_included_in_r²SCAN_eV": -0.76, "reference_sites_in_r²SCAN": [{"neighbours": "3 W at 2.40 Å", "Bader_charge_e": -0.69}]}], "structure_in_r²SCAN": {"shape": "One C lies between the sites, with 2 S at 1.79 Å and 2 W at 2.13 to 2.25 Å. A 6-fold site of W is empty, 1.31 Å from the C. A 3-fold site of S is empty, 2.36 Å from the C. The two empty sites are 2.40 Å apart.", "largest_force_eV_per_Å": 0.03, "triplet_above_the_closed_shell_at_this_structure_and_k_point_eV": 0.49, "nearest_and_most_shifted_atoms": {"columns": "atom, x, y and z (Å from the defect's middle), Bader charge (e), and initial-state shift (eV; C 1s, S 2p and W 4f) from its own site in the perfect crystal, or for one of the defect's own atoms from its reference", "rows": ["C1 0.821 0.332 0.436 -0.66 +2.08", "S2 0.946 1.442 1.834 -0.26 -0.25", "S3 1.074 1.476 -0.923 -0.28 -0.26", "W4 2.891 0.823 0.519 +1.38 -1.14", "W5 1.012 -1.901 0.615 +1.44 -0.80", "S6 -1.979 1.638 -0.921 -0.67 -1.77", "S7 -2.037 1.736 2.150 -0.68 -1.89", "W8 -1.898 -2.087 0.771 +1.26 -1.15", "S9 -0.495 -1.184 2.295 -0.62 -1.67", "S10 2.698 -1.080 -1.015 -0.73 -1.02", "S11 2.762 -1.051 2.111 -0.71 -1.03", "S12 -3.358 -1.056 -0.886 -0.76 -0.92", "S13 1.075 -3.690 -0.981 -0.74 -0.81", "S14 -1.928 -3.757 -0.951 -0.72 -0.81", "W15 1.121 3.454 0.501 +1.37 -0.92", "W16 -3.543 0.832 0.609 +1.47 -0.84", "W17 -1.997 3.511 0.551 +1.40 -1.09"]}, "references": {"C_S(-2)": "One C lies 0.49 Å from a 3-fold site of S, with 3 W at 2.03 Å."}, "primitive_cell_Å": ["3.1530 0.0000 0.0000", "-1.5765 2.7306 0.0000", "0.0000 0.0000 12.3230"], "supercell_matrix": [[0, -4, 0], [1, 0, 1], [-5, -3, 0]], "nearest_image_Å": 12.6}, "run_times": ["r²SCAN relaxation in VASP, with core levels and a triplet's single point, 2 runs (119 to 120 atoms): 663 to 834 s each on 16 vCPUs (AMD EPYC).", "r²SCAN relaxation of the perfect cell in VASP, with core levels (120 atoms): 314 s on 16 vCPUs (AMD EPYC).", "r²SCAN single point in VASP, and its Bader charges in critic2, 3 runs (119 to 120 atoms): 245 to 283 s each on 16 vCPUs (AMD EPYC).", "r²SCAN single points without a core hole and with each, in VASP, from a semilocal warm-up, 4 runs (119 to 120 atoms): 238 to 708 s each on 16 vCPUs (AMD EPYC, Intel Xeon).", "HSE06 single point without a core hole, in VASP, from a semilocal warm-up, 3 runs (119 to 120 atoms): 916 to 1,597 s each on 16 vCPUs (AMD EPYC, Intel Xeon).", "HSE06 single point with a core hole, in VASP, from a semilocal warm-up, 6 runs (119 to 120 atoms): 984 to 2,239 s each on 16 vCPUs (AMD EPYC, Intel Xeon).", "PBEsol single points without a core hole and with each, in VASP, from a semilocal warm-up, 4 runs (119 to 120 atoms): 229 to 554 s each on 16 vCPUs (AMD EPYC, Intel Xeon).", "PBEsol single point without a core hole, in VASP, from a semilocal warm-up (120 atoms): 103 s on 16 vCPUs (AMD EPYC)."]}